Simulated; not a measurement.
{"formula": "RbAuI6", "space_group": "P-1", "property": "relaxed structure and formation energy", "method": {"name": "r²SCAN+rVV10", "program": "dft"}, "notes": ["A learned potential took the relaxation's first steps, and DFT finished it. No distortion of lower symmetry was looked for, except any that an order of spins or orbitals brings, so the crystal may be unstable against one.", "The values with spin–orbit coupling rest on a further run, with no atom moved. All the others leave it out.", "The hull is built from a list of measured and predicted phases of these elements, in the same method. Most of those were relaxed by a learned potential and then loosely by DFT, which in a few left the potential's cell as it was.", "In our tests the cohesive energies of 22 transition metals missed by 0.4 eV per atom on average, and a compound carries its elements' errors in proportion.", "A label such as I1 counts that element's sites, in the structure's order.", "The formation energy is relative to bcc Rb, fcc Au and solid I₂."], "caution": "Some of these results are doubtful; see the notes after them.", "structure": {"cell": {"a": 6.009, "b": 7.524, "c": 7.687, "alpha": 98.57, "beta": 97.78, "gamma": 104.6}, "sites": [["Rb", "1a", 0, 0, 0], ["Au", "1f", 0.5, 0, 0.5], ["I", "2i", 0.2137, 0.5696, 0.1209], ["I", "2i", 0.2662, 0.2367, 0.6149], ["I", "2i", 0.3861, 0.8011, 0.7479]], "relaxed_in": "r²SCAN+rVV10", "before_relaxation": {"source": "a guess, made by putting other elements into another crystal's structure, and relaxing or resizing it with learned potentials", "space_group": "P-1", "cell": {"a": 5.375, "b": 7.931, "c": 8.738, "alpha": 96.4, "beta": 91.21, "gamma": 108.41}, "sites": [["Rb", "1a", 0, 0, 0], ["Au", "1f", 0.5, 0, 0.5], ["I", "2i", 0.2102, 0.584, 0.1101], ["I", "2i", 0.2795, 0.2299, 0.6384], ["I", "2i", 0.4074, 0.8099, 0.7369]]}}, "values": {"formation_energy_eV_per_atom": -0.471, "energy_above_hull_meV_per_atom": 6, "cohesive_energy_eV_per_atom": 2.14, "band_gap_eV": 0.81, "gap_is_direct": false, "least_direct_gap_eV": 1.11, "density_g_per_cm3": 5.3, "volume_Å3_per_atom": 40.89, "magnetic_order": "none", "formation_energy_with_spin_orbit_eV_per_atom": -0.463, "band_gap_with_spin_orbit_eV": 0.73, "least_direct_gap_with_spin_orbit_eV": 1.01, "dimensions_of_bonding": 3, "is_polar": false, "nearest_neighbours_Å": {"Au–I": 2.65, "I–I": 2.81, "Rb–I": 3.67}, "neighbours": {"Rb": "10 I at 3.67 to 4.07 Å [2 more I at 4.70 Å]", "Au": "4 I (2 at 2.65 and 2 at 2.66 Å) [AuI₄ square]", "I1": "2 I at 2.81 and 3.33 Å (175° apart) and 2 Rb at 3.96 and 4.07 Å", "I2": "1 Au at 2.66 Å, 1 I at 3.33 Å (Au–I–I 80°) and 1 Rb at 3.99 Å", "I3": "1 Au at 2.65 Å and 2 Rb at 3.67 and 3.74 Å"}, "lowest_mixture_of_other_formulas": [{"formula": "AuI3", "space_group": "P2_1/c", "share_of_atoms": 0.5, "formation_energy_eV_per_atom": -0.049, "structure_is_by_analogy": true}, {"formula": "RbI3", "space_group": "Pnma", "share_of_atoms": 0.5, "formation_energy_eV_per_atom": -0.905, "structure_is_from": "the Materials Project"}], "energy_above_that_mixture_meV_per_atom": 6}, "notes_on_the_results": {"notes": ["The crystal's relaxation moved far from the starting structure.", "Learned potentials relaxed some other structures of this formula and put them higher, and DFT didn't calculate them, so one may still be lower.", "No moments survive from a start with parallel spins.", "The band gap is indirect, from the zone-boundary point k = (0.5, 0, −0.5) to a point near k = (−0.11, 0.45, 0.37). The least direct gap lies at a point near k = (−0.06, 0.3, 0.39). Here k is in the reciprocal axes of the conventional cell.", "In our tests on compounds of Rh, Ir, Pd, Pt or Au with oxygen or a halogen, so narrow a gap in r²SCAN+rVV10 was typically 45 to 65% narrower than HSE06's, which may itself be too wide."], "on_the_method": {"known_error": "On compounds with a large volume per atom in our tests, it missed measured formation enthalpies by 0.06 eV per atom and volumes by 1.7% on average. Its competing phases and elements may have used any of our builds. Put on one zero, their energies agreed within 0.13 meV per atom in nine of ten, but about one magnetic run in fifty ended in another state."}}, "run_times": {"relaxation_and_ground_state": ["The learned potential PET-MAD, first guess at the structure, which DFT may not use (8 atoms): 17 s on 4 vCPUs (AMD EPYC).", "r²SCAN+rVV10 single point, 2 runs (8 atoms): 12 s (36 k-points) and 26 s (32 k-points, spin-polarised) on 4 vCPUs (Intel Xeon).", "r²SCAN+rVV10 single point (8 atoms, 144 k-points): 11 s on 16 vCPUs (Intel Xeon).", "r²SCAN+rVV10 relaxation, 3 runs (8 atoms): from 9 s (60 k-points, 2 steps) to 25 s (72 k-points, 14 steps) on 16 vCPUs (Intel Xeon), summing to 47 s.", "r²SCAN+rVV10 single point with band energies, 3 runs (8 atoms, 80 k-points): from 11 s (bands at 30 k-points) to 24 s (bands at 216 k-points) on 16 vCPUs (Intel Xeon), summing to 48 s.", "r²SCAN+rVV10+SOC single point with band energies (8 atoms, 36 k-points, bands at 15 k-points): 16 s on 16 vCPUs (Intel Xeon).", "Together these used 36 vCPU-minutes."]}}